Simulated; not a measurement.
{"material": "Fm-3m Th(100) on Im-3m Mo(100)", "family": "joints between two conductors", "design": {"substrate": "Mo", "film": "Th", "fit": 1}, "method": "One abrupt interface between two stoichiometric slabs in vacuum, at 0 K, with the film strained to the substrate. Indices are on the axes of each space group's standard setting. Each crystal was relaxed beforehand in r²SCAN+rVV10 in VASP. The learned potential PET-MAD ranked its faces and endings, and with D3 chose the arrangement, and but for magnetic metals and some other magnets set the film's thinning and inner displacements and each slab's far face, which DFT holds as they are. r²SCAN+rVV10 in our DFT code (PAW, 480 eV, dipole correction) relaxed up to 6 Å on each side of the interface, and the same atoms of each slab alone, for up to three pairs of endings. The values are those of the pair with the highest work of separation less the cost of its two cuts, which is the potential's less what the bare slabs gain in DFT.", "check_against_measurements": {"summary": "The works were compared with published values for 30 pairs. The 6 pairs of solid elements, whose values rest on estimated surface energies, were 0.27 J/m² off (root mean square), but the 24 of a metal on a carbide, nitride or boride, mostly measured as liquid drops and then raised by 28% (the median by which the solid metals' calculated surface energies exceed their liquids' measured surface tensions), were 1.3 J/m² too high on average, and their differences hardly beat predicting none (1.15 against 1.26 J/m²). The work functions of 41 faces, nearly all of elements, were 0.31 eV off, and 0.11 eV too low on average. Works between other compounds, and the distance, are unchecked. About a fifth of the library was added after this comparison: most of its magnets, ordered alloys and semimetals, every crystal of over 24 atoms, and those with Pr, Nd or a noble gas.", "properties": {"work of separation": {"bar": "missed, with an error in a change of 1.18 J/m², against a bar of 0.45 and 1.44 for predicting no change", "least_change_taken_as_resolved": "1.45 J/m²"}, "contact potential": {"bar": "missed, with an error in a change of 0.41 eV, against a bar of 0.30 and 0.82 for predicting no change", "least_change_taken_as_resolved": "0.45 eV"}}}, "warnings": ["Nothing tests how far the two crystals would react in time, or whether this interface could be grown. Other faces, endings or oxygen contents can give very different values."], "substrate": {"formula": "Mo", "space_group": "Im-3m", "lattice_lengths_A": [3.149, 3.149, 3.149], "face": "(100)", "cells_in_the_ending": 1, "outer_planes_before_relaxing": "Mo, Mo at 1.6 Å", "bare_work_function_eV": 3.89}, "film": {"formula": "Th", "space_group": "Fm-3m", "lattice_lengths_A": [5.022, 5.022, 5.022], "face": "(100)", "cells_in_the_ending": 1, "outer_planes_before_relaxing": "Th, Th at 2.5 Å", "note": "The lattice lengths are the unstrained crystal's, and the bare levels the strained film's.", "bare_work_function_eV": 3.59}, "fit": "4 cells of Th(100) on 5 of Mo(100), with [01-1] along [02-1], in 49.6 Å² and 60 atoms; the film is strained by −0.9% and −0.9% in the plane and +2.2% along its normal", "values": {"work_of_separation_J_per_m2": 4.0, "shortest_distance_across_A": 2.79, "contact_potential_eV": -0.3}, "standard_errors": {}, "definitions": {"work_of_separation_J_per_m2": "The energy to part the interface into two relaxed slabs, with the film still strained.", "shortest_distance_across_A": "The shortest distance between an atom of the substrate and one of the film.", "contact_potential_eV": "The film's work function less the substrate's, on the bare faces that join."}, "search": ["the learned potential PET-MAD, with D3's dispersion, relaxed 32 placings, and has a work of separation of 4.07 J/m² for this one"], "other_endings": [], "bonding": "shortest distance across 2.79 Å (Th–Mo, the film's atom first); contacts within 1.17 times their covalent radii and 0.7 Å of both atoms' shortest: Th–Mo 32.3 per nm² at 2.79–3.41 Å", "structure": {"cell_A": [[3.149, 6.298, 0.0], [-6.298, 3.149, 0.0], [0.0, 0.0, 36.0]], "symbols": "Mo Mo Mo Mo Mo Mo Mo Mo Mo Mo Mo Mo Mo Mo Mo Mo Mo Mo Mo Mo Mo Mo Mo Mo Mo Mo Mo Mo Mo Mo Mo Mo Mo Mo Mo Mo Mo Mo Mo Mo Th Th Th Th Th Th Th Th Th Th Th Th Th Th Th Th Th Th Th Th", "substrate_atoms": 40, "positions_from_the_learned_potential_A": [[-1.56, 4.73, 6.54], [-3.15, 3.15, 7.89], [-1.57, 4.72, 9.55], [-3.15, 3.15, 11.08], [-1.58, 4.72, 12.69], [-3.15, 3.15, 14.22], [-1.56, 4.73, 15.84], [-3.15, 3.18, 17.29], [-1.56, 7.88, 6.54], [-3.15, 6.3, 7.89], [-1.57, 7.87, 9.55], [-3.15, 6.3, 11.08], [-1.58, 7.87, 12.69], [-3.15, 6.3, 14.22], [-1.58, 7.87, 15.83], [-3.14, 6.28, 17.3], [-4.71, 4.73, 6.54], [-6.29, 3.15, 7.89], [-4.72, 4.72, 9.55], [0.0, 0.0, 11.08], [-4.73, 4.72, 12.69], [3.14, 6.3, 14.22], [-4.74, 4.72, 15.85], [3.13, 6.29, 17.29], [1.58, 4.73, 6.54], [0.0, 3.15, 7.89], [1.58, 4.72, 9.55], [0.0, 3.15, 11.08], [1.57, 4.72, 12.69], [-0.0, 3.15, 14.23], [1.58, 4.7, 15.85], [0.0, 3.15, 17.42], [-1.56, 1.58, 6.54], [0.0, 6.3, 7.89], [-1.57, 1.58, 9.55], [0.0, 6.3, 11.08], [-1.58, 1.58, 12.69], [0.0, 6.3, 14.22], [-1.58, 1.6, 15.84], [0.02, 6.31, 17.29], [-3.99, 7.05, 29.46], [-1.62, 7.84, 27.09], [-3.98, 7.04, 24.66], [-1.71, 7.81, 22.02], [2.0, 4.59, 19.4], [-5.57, 3.9, 29.46], [-3.19, 4.69, 27.09], [-5.55, 3.89, 24.66], [-3.15, 4.59, 22.33], [-4.86, 4.24, 19.4], [-0.84, 5.48, 29.46], [1.53, 6.26, 27.09], [-0.83, 5.47, 24.66], [1.48, 6.32, 22.33], [-1.44, 5.19, 19.41], [-2.42, 2.33, 29.46], [-0.05, 3.11, 27.09], [-2.4, 2.32, 24.66], [0.04, 3.12, 21.97], [-2.03, 1.72, 19.41]], "relaxed_positions_A": [[-1.56, 4.73, 6.54], [-3.15, 3.15, 7.89], [-1.57, 4.72, 9.55], [-3.15, 3.15, 11.08], [-1.58, 4.72, 12.7], [-3.15, 3.15, 14.2], [-1.56, 4.73, 15.84], [-3.16, 3.18, 17.28], [-1.56, 7.88, 6.54], [-3.15, 6.3, 7.89], [-1.57, 7.87, 9.55], [-3.15, 6.3, 11.08], [-1.57, 7.87, 12.7], [-3.15, 6.3, 14.2], [-1.58, 7.87, 15.82], [-3.14, 6.27, 17.28], [-4.71, 4.73, 6.54], [-6.29, 3.15, 7.89], [-4.72, 4.72, 9.55], [0.0, 0.0, 11.08], [-4.72, 4.72, 12.7], [3.15, 6.3, 14.2], [-4.75, 4.72, 15.84], [3.12, 6.29, 17.28], [1.58, 4.73, 6.54], [0.0, 3.15, 7.89], [1.58, 4.72, 9.55], [0.0, 3.15, 11.08], [1.57, 4.72, 12.7], [-0.0, 3.15, 14.21], [1.58, 4.7, 15.84], [-0.0, 3.15, 17.37], [-1.56, 1.58, 6.54], [0.0, 6.3, 7.89], [-1.57, 1.58, 9.55], [0.0, 6.3, 11.08], [-1.57, 1.57, 12.7], [-0.0, 6.3, 14.2], [-1.58, 1.59, 15.84], [0.03, 6.31, 17.28], [-3.97, 7.08, 29.46], [-1.59, 7.86, 27.09], [-3.95, 7.07, 24.66], [-1.58, 7.86, 22.22], [2.01, 4.55, 19.39], [-5.54, 3.93, 29.46], [-3.17, 4.71, 27.09], [-5.53, 3.92, 24.66], [-3.18, 4.74, 22.26], [-4.9, 4.26, 19.4], [-0.82, 5.5, 29.46], [1.56, 6.29, 27.09], [-0.8, 5.49, 24.66], [1.57, 6.27, 22.26], [-1.41, 5.17, 19.4], [-2.39, 2.35, 29.46], [-0.02, 3.14, 27.09], [-2.38, 2.34, 24.66], [-0.03, 3.13, 22.13], [-2.03, 1.74, 19.4]], "largest_force_eV_per_A": 0.073}, "run_times": ["structure search with the learned potential PET-MAD and D3 (60 atoms): 96 s on 16 vCPUs (AMD EPYC).", "r²SCAN+rVV10 relaxation of a slab in our DFT code, 2 runs (20 to 60 atoms): 80 to 448 s each on 16 vCPUs (AMD EPYC, Intel Xeon).", "r²SCAN+rVV10 single point of a slab in our DFT code, 2 runs (20 to 60 atoms): 64 to 650 s each on 16 vCPUs (AMD EPYC).", "r²SCAN+rVV10 relaxation of a slab in our DFT code (40 atoms): 23 s on 16 vCPUs (AMD EPYC).", "r²SCAN+rVV10 single point of a slab in our DFT code (40 atoms): 23 s on 16 vCPUs (AMD EPYC)."]}